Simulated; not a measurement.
{"formula": "Cu2ZnO4", "space_group": "I4_1/amd", "property": "electric field gradients and quadrupole couplings", "method": {"name": "r²SCAN", "program": "dft", "known_error": "In our tests on 74 crystals, 83 quadrupole couplings of various elements lay typically 10% from the measured ones, and within 25% four times in five, though small ones can be far off."}, "notes": ["The gradients are for atoms at rest. Vzz is the tensor's principal value of largest size. A coupling is the size of eQVzz/h, for the isotope's tabulated quadrupole moment Q (Stone, IAEA, INDC(NDS)-0833, 2021).", "The remaining notes are on the crystal's structure and ground state.", "The gap of an oxide of Zn, Cd, In or tetravalent Sn in r²SCAN is often half the real one."], "structure": {"origin_choice": 2, "cell": {"a": 5.405, "c": 10.469}, "sites": [["Cu", "8c", 0, 0, 0], ["Zn", "4b", 0, 0.25, 0.375], ["O", "16h", 0, 0.0223, 0.7486]], "relaxed_in": "r²SCAN", "starting_structure": "a calculated one from the Materials Project"}, "values": {"sites": {"Cu": {"Vzz_1e21_V_per_m2": -17.5, "asymmetry": 0.12, "Vzz_axis": "along c", "isotope": "63Cu", "quadrupole_coupling_size_MHz": 93.3, "highest_NQR_line_MHz": 46.8}, "Zn": {"Vzz_1e21_V_per_m2": -2.03, "asymmetry": 0.0, "isotope": "67Zn", "quadrupole_coupling_size_MHz": 5.99, "highest_NQR_line_MHz": 1.8}, "O": {"Vzz_1e21_V_per_m2": -10.2, "asymmetry": 0.1, "isotope": "17O", "quadrupole_coupling_size_MHz": 6.3, "highest_NQR_line_MHz": 1.89}}}, "ground_state": {"method": "r²SCAN", "program": "dft", "energy_above_hull_meV_per_atom": 36, "magnetic_order": "none"}, "notes_on_the_results": {"notes": ["Among the atoms of Cu, Vzz lies along 4 different directions.", "By Löwdin's projections, Cu's d orbitals hold 9.12 electrons, and dxy + dx²−y² − (dxz + dyz)/2 − dz² is −0.75, with z along the axis of Vzz. These counts move charge from anions to cations, so they compare only between sites with like neighbours, and to about 0.03 electron. A positive imbalance makes Vzz more positive, but uneven p orbitals, which aren't counted, often outweigh it.", "The remaining notes are on the crystal's structure and ground state.", "The crystal lies 36 meV per atom above another structure of this formula, one from the Materials Project in space group Fd-3m."]}, "run_times": {"this_property": ["r²SCAN single point with electric field gradients (14 atoms, 245 k-points): 9 s on 4 vCPUs (AMD EPYC).", "r²SCAN single point (14 atoms, 245 k-points): 12 s on 4 vCPUs (AMD EPYC).", "Together these used 84 vCPU-seconds."]}}